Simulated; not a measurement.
{"formula": "LiYbW2O8", "space_group": "P2/c", "property": "relaxed structure and formation energy", "method": {"name": "r²SCAN", "program": "dft", "known_error": "On oxides and halides in our tests, it missed measured formation enthalpies by 0.07 eV per atom and volumes by 1% on average."}, "notes": ["The values with spin–orbit coupling rest on a further run, with no atom moved and the spins started along c. All the others leave it out.", "The hull is built from a list of measured and predicted phases of these elements, in the same method. Most of those were relaxed by a learned potential and then loosely by DFT, which in a few left the potential's cell as it was.", "In our tests the cohesive energies of 22 transition metals missed by 0.4 eV per atom on average, and a compound carries its elements' errors in proportion.", "A label such as O1 counts that element's sites, in the structure's order.", "The formation energy is relative to bcc Li, fcc Yb, bcc W and O₂ molecules.", "r²SCAN binds trivalent Yb too weakly, by about 0.6 eV for each Yb atom beyond its usual error, and divalent YbCl₂ by 0.4, in our tests against measurement. It also puts Yb's filled 4f levels too high, which narrows the gap of a compound of divalent Yb or closes it.", "Its gap is called direct or indirect in the zone of the magnetic cell, which is twice as large as the crystal's primitive cell and folds its bands.", "Beside the open 4f shell of trivalent Ce, Eu or Yb, the gap in r²SCAN usually opens at the 4f levels, and was 4 to 8 times too narrow in our tests on five oxides.", "With spin–orbit coupling a gap in r²SCAN is usually too narrow, so it needn't be nearer the real one than the gap without.", "r²SCAN can choose the wrong magnetic order, or give one to a crystal that really has none."], "caution": "Some of these results are doubtful; see the notes after them.", "values": {"formation_energy_eV_per_atom": -2.651, "energy_above_hull_meV_per_atom": 0, "cohesive_energy_eV_per_atom": 6.17, "band_gap_eV": 0.96, "gap_is_direct": true, "least_direct_gap_eV": 0.96, "density_g_per_cm3": 7.83, "volume_Å3_per_atom": 11.94, "magnetic_order": "antiferromagnetic", "kind_of_order_is_decided_in_this_method": false, "net_moment_μB_per_formula_unit": 0.0, "formation_energy_with_spin_orbit_eV_per_atom": -2.652, "band_gap_with_spin_orbit_eV": 0.8, "dimensions_of_bonding": 3, "is_polar": false, "nearest_neighbours_Å": {"W–O": 1.78, "Li–O": 2.03, "Yb–O": 2.19}, "neighbours": {"Li": "6 O (2 at 2.03, 2 at 2.10 and 2 at 2.66 Å) [LiO₆ octahedron, uneven bonds, angles 72 to 119°; 2 more O at 3.04 Å]", "Yb": "6 O (2 at 2.19, 2 at 2.20 and 2 at 2.30 Å) [YbO₆ octahedron, angles 76 to 112°; 2 more O at 3.09 Å]", "W": "6 O at 1.78 to 2.26 Å [WO₆ octahedron, uneven bonds, angles 72 to 103°]", "O1": "2 W at 1.98 and 2.08 Å and 1 Yb at 2.19 Å", "O2": "1 W at 1.78 Å, 1 Li at 2.10 Å and 1 Yb at 2.30 Å", "O3": "1 W at 1.79 Å, 1 Yb at 2.20 Å and 1 Li at 2.66 Å", "O4": "2 W at 1.84 and 2.26 Å and 1 Li at 2.03 Å"}, "shortest_distances_of_other_pairs_Å": {"W–W": 3.27, "Li–W": 3.35, "Li–Yb": 3.47, "Yb–W": 3.62}, "lowest_mixture_of_other_formulas": [{"formula": "Li2W2O7", "space_group": "P-1", "share_of_atoms": 0.458, "formation_energy_eV_per_atom": -2.385, "structure_is_from": "the Materials Project"}, {"formula": "Yb2WO6", "space_group": "P2/c", "share_of_atoms": 0.375, "formation_energy_eV_per_atom": -3.071, "structure_is_from": "the Materials Project"}, {"formula": "WO3", "space_group": "Pbcn", "share_of_atoms": 0.167, "formation_energy_eV_per_atom": -2.313, "structure_is_from": "the Materials Project"}], "energy_above_that_mixture_meV_per_atom": -20}, "measured": ["Measured: density 7.89 g/cm³ (single crystal, X-ray density).", "Measured: volume 11.82 Å³/atom (diffraction)."], "structure": {"cell": {"a": 4.964, "b": 5.864, "c": 10.837, "beta": 114.72}, "sites": [["Li", "2e", 0, 0.2309, 0.25], ["Yb", "2f", 0.5, 0.8161, 0.25], ["W", "4g", 0.2654, 0.32, 0.0159], ["O", "4g", 0.1552, 0.3935, 0.5976], ["O", "4g", 0.2266, 0.1261, 0.1336], ["O", "4g", 0.2822, 0.1356, 0.8877], ["O", "4g", 0.3466, 0.4071, 0.3881]], "relaxed_in": "r²SCAN", "before_relaxation": {"source": "a calculated one from the Materials Project", "space_group": "P2/c", "cell": {"a": 5.073, "b": 6.027, "c": 11.146, "beta": 114.66}, "sites": [["Li", "2e", 0, 0.2273, 0.25], ["Yb", "2f", 0.5, 0.8395, 0.25], ["W", "4g", 0.2564, 0.3289, 0.0113], ["O", "4g", 0.1605, 0.3855, 0.5946], ["O", "4g", 0.2283, 0.1484, 0.1357], ["O", "4g", 0.2799, 0.1316, 0.8921], ["O", "4g", 0.3359, 0.4095, 0.3931]]}}, "notes_on_the_results": {"notes": ["DFT reaches this structure both by itself and after a learned potential has taken the relaxation's first steps. No distortion of lower symmetry was looked for, except any that an order of spins or orbitals brings, so the crystal may be unstable against one.", "Through its 6 O, Li shares edges with 2 Yb, and corners with 8 W. Through its 6 O, Yb shares edges with 2 Li, and corners with 8 W. Through its 6 O, W shares edges with 2 W, and corners with 4 Li and 4 Yb.", "The magnetic order is undecided, since the states that were compared may fill their orbitals differently.", "In its magnetic order, a distortion strains the crystal by up to 0.6% and shifts atoms by up to 0.03 Å, which is averaged out in the structure that is given.", "Its band edges weren't searched for again with spin–orbit coupling, so its gap with that may be too wide."]}, "run_times": {"relaxation_and_ground_state": ["The learned potential PET-MAD, first guess at the structure, which DFT may not use (24 atoms): 14 s on 4 vCPUs (Intel Xeon).", "r²SCAN single point, 22 runs (spin-polarised): from 33 s (24 atoms, 36 k-points) to 2.9 min (48 atoms, 64 k-points) on 16 vCPUs, summing to 25 min.", "r²SCAN single point (24 atoms, 72 k-points, light settings): 30 s on 4 vCPUs (AMD EPYC).", "r²SCAN relaxation, 4 runs (spin-polarised): from 2.1 min (48 atoms, 36 k-points, 2 steps) to 8.8 min (48 atoms, 36 k-points, 9 steps) on 16 vCPUs, summing to 19 min.", "r²SCAN single point with band energies, 3 runs (48 atoms, spin-polarised): from 2.1 min (24 k-points, bands at 13 k-points) to 16 min (64 k-points, bands at 169 k-points) on 16 vCPUs (AMD EPYC), summing to 23 min.", "r²SCAN+SOC single point with band energies, with its SCF unconverged (48 atoms, 24 k-points, bands at 13 k-points): 39 min on 16 vCPUs (AMD EPYC).", "r²SCAN+SOC single point with band energies (48 atoms, 24 k-points, bands at 13 k-points): 46 min on 32 vCPUs (Intel Xeon).", "Together these used 53 vCPU-hours."]}}